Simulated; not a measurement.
{"formula": "Ra2ScAmO6", "space_group": "Fm-3m", "property": "band gap", "method": {"name": "HSE06, without phonons or spin–orbit coupling", "program": "our DFT code", "known_error": "We have no test on such magnets, and in our tests on four magnetic dioxides of actinides HSE06 missed the measured gap by 0.3 eV on average."}, "notes": ["Whether the gap is direct is judged in the zone of the magnetic cell, which is twice as large as the crystal's primitive cell and folds its bands.", "With americium this gap may depend on the code: in our one test, of its diiodide, VASP's was 0.4 eV narrower than our DFT code's.", "Spin–orbit coupling, which is left out, splits a partly filled f shell, and may change this gap markedly.", "The remaining notes are on the crystal's structure and ground state.", "Nearly all the compounds of Am and Ra from which the hull is built are copies of like elements' compounds, so a missing competing phase is likelier than usual.", "A partly filled 5f shell has several states in r²SCAN, and a calculation can end in one that is up to 0.1 eV per atom above the lowest, with another gap and another ranking of the magnetic orders. In our tests against measurement, r²SCAN bound trivalent americium too weakly, by about 0.8 eV for each Am atom, and tetravalent by 0.4. So it can make americium divalent where it really isn't.", "r²SCAN puts the filled 5f levels of americium too high and the empty ones too low, so the real gap may be much wider than r²SCAN's, as it was by 1.5 to 2 eV in our tests of three dioxides.", "r²SCAN can choose the wrong magnetic order, or give one to a crystal that really has none."], "caution": "The crystal's structure or ground state is in some doubt; see the notes after the results.", "values": {"band_gap_eV": 2.89, "gap_type": "indirect, but nearly direct", "least_direct_gap_eV": 2.9, "band_gap_with_spin_orbit_eV": null}, "structure": {"cell": {"a": 8.539}, "sites": [["Ra", "8c", 0.25, 0.25, 0.25], ["Sc", "4a", 0, 0, 0], ["Am", "4b", 0.5, 0.5, 0.5], ["O", "24e", 0.2495, 0, 0]], "relaxed_in": "r²SCAN", "starting_structure": "a guess, made by putting other elements into another crystal's structure, with its cell estimated from like compounds, by learned potentials and a fit to DFT's volumes"}, "ground_state": {"method": "r²SCAN", "program": "our DFT code", "energy_above_hull_meV_per_atom": 0, "band_gap_eV": 1.44, "band_gap_with_spin_orbit_eV": 1.27, "magnetic_order": "antiferromagnetic"}, "notes_on_the_results": {"notes": ["HSE06 with spin–orbit coupling isn't set up here for magnets. The change that the coupling makes in r²SCAN would leave a gap of 2.72 eV, but what it does to this partly filled shell there needn't hold in HSE06.", "The remaining notes are on the crystal's structure and ground state.", "The ground state's moments on americium are the spins alone, without the orbital moments that spin–orbit coupling brings. The real moments on americium, and their order, may be quite different, or they may vanish."]}, "run_times": {"this_property": ["Our DFT code, HSE06 single point with band energies, 2 runs (20 atoms, 16 k-points, bands at 2 k-points, spin-polarised): 2.2 to 3.3 min each on 32 vCPUs (Intel Xeon).", "Our DFT code, PBEsol+U single point, 2 runs (20 atoms, 16 k-points, spin-polarised): 15 to 18 s each on 4 vCPUs (Intel Xeon).", "Our DFT code, PBEsol+U search for the lowest filling of the orbitals (20 atoms, 16 k-points, spin-polarised, light settings): 20 s on 4 vCPUs (Intel Xeon).", "Together these used 3.0 vCPU-hours."]}}